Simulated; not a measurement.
{"formula": "Li2AgCaF8", "space_group": "C2/m", "property": "relaxed structure and formation energy", "method": {"name": "r²SCAN", "program": "dft", "known_error": "On oxides and halides in our tests, it missed measured formation enthalpies by 0.07 eV per atom and volumes by 1% on average. Its competing phases and elements may have used any of our builds. Put on one zero, their energies agreed within 0.13 meV per atom in nine of ten, but about one magnetic run in fifty ended in another state."}, "notes": ["A learned potential took the relaxation's first steps, and DFT finished it. No distortion of lower symmetry was looked for, except any that an order of spins or orbitals brings, so the crystal may be unstable against one.", "The hull is built from a list of measured and predicted phases of these elements, in the same method. Most of those were relaxed by a learned potential and then loosely by DFT, which in a few left the potential's cell as it was.", "In our tests the cohesive energies of 22 transition metals missed by 0.4 eV per atom on average, and a compound carries its elements' errors in proportion.", "A label such as F1 counts that element's sites, in the structure's order.", "The formation energy is relative to bcc Li, fcc Ag, fcc Ca and F₂ molecules.", "Our list of phases has no other structure of this formula, so none was compared.", "Its gap is called direct or indirect in the zone of the magnetic cell, which is twice as large as the crystal's primitive cell and folds its bands.", "r²SCAN can choose the wrong magnetic order, or give one to a crystal that really has none."], "caution": "Some of these results are doubtful; see the notes after them.", "values": {"formation_energy_eV_per_atom": -2.476, "energy_above_hull_meV_per_atom": 68, "cohesive_energy_eV_per_atom": 3.74, "band_gap_eV": 0.94, "gap_is_direct": false, "least_direct_gap_eV": 0.95, "density_g_per_cm3": 3.45, "volume_Å3_per_atom": 12.58, "magnetic_order": "antiferromagnetic", "kind_of_order_is_decided_in_this_method": false, "net_moment_μB_per_formula_unit": 0.0, "dimensions_of_bonding": 3, "is_polar": false, "nearest_neighbours_Å": {"Li–F": 1.88, "Ag–F": 1.89, "Ca–F": 2.18}, "neighbours": {"Li": "6 F (4 at 1.88 to 1.93 and 2 at 2.45 to 2.65 Å) [LiF₆ octahedron, uneven bonds, angles 75 to 102°]", "Ag": "6 F (2 at 1.89 and 4 at 2.03 Å) [AgF₆ octahedron, angles 82 to 98°]", "Ca": "6 F (2 at 2.18 and 4 at 2.31 Å) [CaF₆ octahedron, angles 70 to 110°]", "F1": "1 Ag at 1.89 Å and 2 Li at 2.45 and 2.65 Å", "F2": "2 Li at 1.88 and 1.89 Å (96° apart) and 1 Ca at 2.18 Å", "F3": "1 Li at 1.93 Å, 1 Ag at 2.03 Å and 1 Ca at 2.31 Å"}, "shortest_distances_of_other_pairs_Å": {"Li–Li": 2.8, "Ag–Ca": 3.43, "Li–Ca": 3.49, "Li–Ag": 3.79}, "lowest_mixture_of_other_formulas": [{"formula": "Li2AgF6", "space_group": "P4_2/mnm", "share_of_atoms": 0.75, "formation_energy_eV_per_atom": -1.977, "structure_is_from": "the Materials Project"}, {"formula": "CaF2", "space_group": "Fm-3m", "share_of_atoms": 0.25, "formation_energy_eV_per_atom": -4.245, "structure_is_from": "the Materials Project"}], "energy_above_that_mixture_meV_per_atom": 68}, "structure": {"cell": {"a": 6.889, "b": 6.396, "c": 6.853, "beta": 91.42}, "sites": [["Li", "4i", 0.492, 0, 0.2955], ["Ag", "2a", 0, 0, 0], ["Ca", "2c", 0, 0, 0.5], ["F", "4i", 0.2746, 0, 0.0068], ["F", "4i", 0.3163, 0, 0.5016], ["F", "8j", 0.001, 0.2075, 0.2246]], "relaxed_in": "r²SCAN", "before_relaxation": {"source": "a calculated one from the Alexandria database", "space_group": "P-1", "cell": {"a": 4.724, "b": 4.891, "c": 6.947, "alpha": 86.37, "beta": 86.86, "gamma": 86.43}, "sites": [["Li", "2i", 0.4722, 0.4729, 0.709], ["Ag", "1a", 0, 0, 0], ["Ca", "1b", 0, 0, 0.5], ["F", "2i", 0.1986, 0.7866, 0.2304], ["F", "2i", 0.2075, 0.7942, 0.7738], ["F", "2i", 0.2847, 0.2702, 0.977], ["F", "2i", 0.3247, 0.307, 0.4922]]}}, "notes_on_the_results": {"notes": ["The lowest orders that were compared lie within 1 meV per magnetic atom of each other, so in this method the crystal would order only below about 10 K, if at all, unless other pairs of spins couple more strongly.", "The crystal's relaxation began in space group P-1 with 12 atoms in the primitive cell, and ended within 0.03 Å of the higher symmetry of space group C2/m.", "Through its 6 F, Li shares edges with 2 Li, and corners with 4 Ag and 4 Ca. Through its 6 F, Ag shares edges with 2 Ca, and corners with 8 Li. Through its 6 F, Ca shares edges with 2 Ag, and corners with 8 Li.", "Without a learned potential's first steps, DFT ends in a similar structure, which isn't clearly lower.", "The magnetic order is undecided, since the lowest states are too close to rank with confidence.", "The gap depends on the order: in r²SCAN and on the same k-points, another state, with a net moment of 1.0 μB per formula unit, has a gap that is 0.18 eV narrower.", "Without a U, the gap in r²SCAN of a compound with moments on an open d shell can be several times too narrow."]}, "run_times": {"relaxation_and_ground_state": ["The learned potential PET-MAD, first guess at the structure, which DFT may not use (12 atoms): 14 s on 4 vCPUs (AMD EPYC).", "r²SCAN single point, 10 runs (12 atoms): from 13 s (96 k-points, spin-polarised, light settings) to 24 s (84 k-points, spin-polarised, light settings) on 4 vCPUs (Intel Xeon), summing to 2.8 min.", "r²SCAN single point, 17 runs (spin-polarised): from 4 s (24 atoms, 50 k-points, light settings) to 26 s (24 atoms, 45 k-points, light settings) on 16 vCPUs, summing to 3.0 min.", "r²SCAN relaxation, 10 runs (spin-polarised): from 11 s (12 atoms, 64 k-points, 6 steps) to 44 s (24 atoms, 80 k-points, 9 steps) on 16 vCPUs, summing to 4.5 min.", "r²SCAN single point with band energies, 2 runs (24 atoms, 128 k-points, spin-polarised): 93 s (bands at 245 k-points) and 94 s (bands at 75 k-points) on 16 vCPUs.", "Together these used 3.0 vCPU-hours."]}}